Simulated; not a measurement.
{"material": "amorphous Sb₁₆Ge₁₅Sn₇Se₆₂", "family": "infrared chalcogenide glasses", "design": {"base": "Se", "second": "Sn", "second_percent": 7, "third": "Sb", "third_percent": 16, "fourth": "Ge", "fourth_percent": 15}, "nominal_atomic_percent": {"Ge": 15.0, "Sb": 16.0, "Se": 62.0, "Sn": 7.0}, "method": "One cell of this glass, which learned potentials quenched from the melt and DFT then relaxed. One cell's values scatter about the glass's. The melts were cooled under a load, which was chosen to bring six trial glasses near their measured densities. So fast a quench leaves more disorder than a real glass has, and the composition may really crystallise or unmix. VASP then calculated the cells in r²SCAN+rVV10 at one k-point, without spin. A cell counts as relaxed if no force is over 0.15 eV/Å. A learned potential proposes how the ions follow a strain or a field, and directions in which it slides are pinned. That can leave one cell's modulus a fifth too high. The moduli are Voigt's averages, an upper bound. Neighbours are counted within 0.4 Å of the sum of their covalent radii but not across four-membered rings, and their means are over the atoms. The mean bond length averages each kind of bond's median. The formation energy is from the elements' crystals and molecules, whose runs had their own cutoff and k-meshes, with no correction. The electrons' responses are plain r²SCAN's. The spectrum is of independent electrons on a finer mesh, with the empty bands raised by HSE06's shift. Tauc's line is fitted where α is 100,000 to 400,000 per cm. The index is at 1550 nm, from that spectrum alone. The index leaves out the defects' absorption, below the Tauc gap or under 0.25 eV in r²SCAN. A nearly gapless cell's index can be a fifth from the others'.", "check_against_measurements": {"summary": "Against measurements on chalcogenide films and glasses, this method's mean error, and its root-mean-square error in a change, were: density 3% low and 4% (32 cases, and 1 with no value); Young's modulus 14% low and 20% (32 cases); index 7% high and 11% (18 cases); dielectric constant κ 4% high and 24% (8 cases, and 2 with no value); Tauc gap 22% low and 29% (27 cases). Over amorphous materials of all sorts, they were 1% high and 2% for 50 bond lengths, and 1% high and 13% for 53 coordination numbers. Between like materials the Tauc gap did no better than predicting no change. There were too few cases to judge dielectric constant κ. No formation energy or thermal conductivity was compared.", "properties": {"density": {"bar": "met", "least_change_taken_as_resolved": "10%"}, "Young's modulus": {"bar": "missed, with an error in a change of 20%, against a bar of 13% and 44% for predicting no change", "least_change_taken_as_resolved": "22%"}, "refractive index": {"bar": "missed, with an error in a change of 11%, against a bar of 3.5% and 22% for predicting no change", "least_change_taken_as_resolved": "13%"}, "mean bond length": {"bar": "missed, with an error in a change of 2.7% among films, against a bar of 2% and 22% for predicting no change", "least_change_taken_as_resolved": "4%"}, "mean coordination number": {"bar": "missed, with an error in a change of 13% (15% among films), against a bar of 10% and 69% for predicting no change", "least_change_taken_as_resolved": "17%"}}, "failed": {"Tauc gap, between like materials": "an error in a change of 29%, against a bar of 9% and 24% for predicting no change"}}, "atoms_in_the_cell": {"Ge": 15, "Sb": 16, "Se": 62, "Sn": 7}, "density_g_per_cm3": 4.742, "youngs_modulus_gpa": 17.668, "mean_coordination": 2.66, "mean_bond_length_angstrom": 2.536, "formation_energy_ev_per_atom": -0.228, "bulk_modulus_gpa": 14.009, "shear_modulus_gpa": 6.849, "failures": [], "structure_from_the_learned_potential": {"cubic_cell_side_angstrom": 14.423, "positions_angstrom": {"Ge": [[4.542, 4.769, 4.345], [3.914, 7.835, 4.001], [12.051, 14.161, 10.636], [13.674, 7.793, 10.875], [14.094, 10.837, 5.574], [5.839, 0.5, 6.395], [11.562, 12.582, 7.399], [4.112, 11.601, 12.054], [5.188, 12.8, 4.34], [2.16, 9.322, 6.798], [1.162, 9.67, 13.139], [8.101, 8.729, 8.199], [13.477, 4.289, 1.476], [7.437, 3.172, 11.954], [4.885, 4.136, 10.637]], "Sb": [[5.64, 0.182, 12.954], [0.549, 5.598, 8.803], [2.608, 3.036, 7.157], [12.815, 2.718, 7.315], [7.511, 13.644, 1.666], [8.767, 14.267, 9.898], [2.808, 14.156, 10.321], [12.877, 12.445, 13.48], [14.354, 9.688, 1.887], [10.513, 2.783, 1.301], [8.704, 7.257, 5.068], [10.965, 12.099, 2.34], [2.599, 2.126, 1.896], [10.557, 9.4, 11.66], [1.623, 13.889, 5.211], [8.916, 13.647, 5.592]], "Se": [[14.091, 12.355, 3.768], [0.894, 6.207, 11.375], [10.299, 9.117, 9.101], [5.331, 3.731, 6.237], [0.949, 11.543, 0.24], [1.558, 1.983, 4.235], [11.872, 10.512, 6.285], [8.15, 8.967, 12.588], [11.73, 7.132, 12.054], [0.382, 7.853, 14.402], [3.033, 12.364, 3.55], [2.802, 3.372, 9.889], [1.369, 4.307, 1.065], [6.894, 11.63, 3.191], [12.358, 13.915, 1.065], [10.199, 3.826, 6.391], [6.188, 9.517, 9.224], [3.48, 11.68, 9.79], [5.595, 0.704, 4.034], [12.136, 4.006, 14.004], [11.412, 14.371, 5.866], [14.301, 10.102, 11.217], [9.31, 12.315, 8.139], [9.108, 11.932, 0.478], [13.986, 4.596, 5.874], [6.939, 3.447, 9.634], [8.958, 4.906, 12.437], [5.006, 6.52, 10.871], [6.337, 6.624, 0.53], [8.232, 9.63, 5.991], [13.748, 0.216, 12.193], [7.99, 1.284, 7.009], [0.678, 1.278, 7.792], [6.335, 12.036, 12.723], [3.508, 9.028, 2.036], [3.639, 0.63, 7.34], [5.272, 0.535, 10.437], [11.97, 10.035, 0.91], [9.242, 8.626, 2.667], [1.268, 11.5, 7.25], [5.263, 3.483, 12.923], [10.776, 1.502, 9.68], [9.375, 0.336, 3.063], [13.031, 3.996, 9.578], [2.816, 13.419, 12.929], [12.931, 6.376, 2.529], [4.664, 3.68, 2.203], [11.289, 7.344, 5.676], [13.41, 7.718, 8.528], [2.497, 6.028, 4.619], [5.766, 12.507, 6.624], [10.326, 12.889, 11.65], [3.485, 9.323, 12.704], [0.52, 8.631, 5.196], [9.52, 4.784, 2.704], [8.0, 6.399, 7.777], [2.498, 8.211, 8.802], [8.242, 1.116, 12.735], [5.949, 6.644, 3.783], [4.325, 9.421, 5.749], [12.577, 2.59, 2.944], [13.208, 12.844, 9.049]], "Sn": [[7.054, 6.627, 12.521], [10.497, 6.773, 1.064], [11.687, 4.952, 4.604], [7.202, 9.373, 1.002], [10.775, 6.009, 8.173], [4.984, 7.426, 7.946], [3.559, 7.006, 0.254]]}}, "structure_relaxed_by_dft": {"cubic_cell_side_angstrom": 14.532, "positions_angstrom": {"Ge": [[4.515, 4.972, 4.22], [3.924, 8.04, 3.954], [12.104, 13.992, 10.714], [13.765, 7.819, 10.863], [14.234, 11.113, 5.611], [5.803, 1.656, 5.964], [11.475, 12.725, 7.272], [3.977, 11.814, 12.584], [5.318, 13.075, 4.479], [2.222, 9.58, 6.792], [1.105, 9.658, 13.2], [8.21, 8.755, 8.218], [13.604, 4.444, 1.394], [7.622, 3.174, 12.015], [5.056, 4.197, 10.781]], "Sb": [[5.59, 0.081, 13.187], [0.709, 5.772, 8.667], [2.522, 2.525, 7.785], [13.078, 2.76, 7.476], [7.537, 13.62, 1.459], [8.849, 0.083, 10.134], [2.361, 0.154, 11.177], [12.858, 12.089, 13.66], [13.946, 9.036, 1.754], [10.811, 2.637, 0.916], [8.843, 7.089, 5.2], [10.839, 12.309, 2.392], [2.503, 2.315, 1.927], [10.682, 9.474, 11.68], [1.696, 14.031, 5.21], [8.606, 13.729, 5.765]], "Se": [[14.27, 12.766, 3.925], [0.995, 6.369, 11.329], [10.385, 9.319, 9.081], [5.305, 3.993, 6.237], [0.688, 11.422, 0.207], [1.611, 2.04, 4.297], [11.997, 10.652, 6.179], [8.308, 9.047, 12.697], [11.78, 7.159, 12.015], [0.394, 7.666, 14.279], [3.152, 12.544, 3.696], [2.851, 3.662, 10.19], [1.426, 4.611, 1.235], [6.829, 11.779, 3.159], [12.427, 13.799, 0.985], [10.639, 3.635, 7.203], [6.297, 9.607, 9.22], [2.69, 12.144, 10.637], [5.583, 0.826, 3.737], [12.377, 4.206, 13.931], [11.289, 14.5, 5.776], [14.371, 10.113, 11.256], [9.216, 12.503, 8.063], [9.151, 11.842, 0.426], [14.156, 4.659, 6.01], [6.975, 3.281, 9.702], [9.118, 4.994, 12.302], [5.203, 6.586, 10.832], [6.413, 6.716, 0.367], [8.217, 9.491, 5.94], [13.811, 14.302, 12.292], [8.059, 1.589, 6.645], [1.141, 0.601, 8.861], [6.333, 12.118, 12.618], [3.493, 9.168, 1.965], [4.236, 0.592, 7.415], [4.927, 0.541, 10.733], [11.773, 9.862, 0.708], [9.345, 8.389, 2.722], [1.291, 11.695, 7.338], [5.492, 3.592, 13.059], [11.098, 1.405, 9.823], [9.457, 0.142, 2.813], [13.62, 3.999, 9.703], [3.339, 13.44, 14.164], [12.813, 6.499, 2.495], [4.671, 3.797, 2.184], [11.339, 7.278, 5.942], [13.56, 7.815, 8.505], [2.522, 6.218, 4.648], [5.972, 12.68, 6.657], [10.167, 12.844, 11.56], [3.475, 9.406, 12.762], [0.573, 8.907, 5.185], [9.361, 4.4, 2.103], [8.147, 6.39, 7.977], [2.662, 8.52, 8.802], [8.596, 1.173, 12.695], [5.966, 6.817, 3.771], [4.384, 9.639, 5.694], [12.905, 2.528, 2.587], [13.072, 12.655, 9.017]], "Sn": [[7.219, 6.709, 12.489], [10.417, 6.565, 0.896], [11.672, 4.773, 4.834], [7.384, 9.356, 1.116], [10.956, 6.136, 8.535], [5.043, 7.664, 7.796], [3.636, 7.161, 0.137]]}}, "run_times": ["melt and quench on a learned NEP in LAMMPS, and an anneal on PET-MAD-S 1.6, 6 runs (100 atoms): 708 to 761 s each on 4 vCPUs (Intel Xeon).", "r²SCAN+rVV10 relaxation in VASP, 6 runs (100 atoms): 582 to 1,199 s each on 16 vCPUs (AMD EPYC, Intel Xeon).", "r²SCAN response to a field in VASP, 4 runs (100 atoms): 1,131 to 2,944 s each on 16 vCPUs (AMD EPYC, Intel Xeon).", "r²SCAN+rVV10 force constants in VASP, 4 runs (100 atoms): 700 to 775 s each on 16 vCPUs (AMD EPYC, Intel Xeon).", "r²SCAN+rVV10 elastic constants in VASP, 6 runs (100 atoms): 815 to 1,052 s each on 16 vCPUs (AMD EPYC, Intel Xeon).", "HSE06 levels in VASP, 4 runs (100 atoms): 165 to 309 s each on 16 vCPUs (AMD EPYC, Intel Xeon).", "r²SCAN optical spectrum in VASP, 4 runs (100 atoms): 495 to 750 s each on 16 vCPUs (AMD EPYC, Intel Xeon)."]}